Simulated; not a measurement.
{"material": "amorphous La₀.₉Sc₀.₁O₁.₅ on Si", "family": "amorphous insulators on silicon, germanium and other cubic channels", "design": {"channel": "Si", "host": "La", "guest": "Sc", "share": 0.1, "nitrogen": 0}, "what": "one cell of amorphous La₀.₉Sc₀.₁O₁.₅", "formula": "La34Sc4O57", "method": "Quenched from the melt with the learned potential PET-MAD, which also gave the vibrations, and relaxed with its cell in r²SCAN (our DFT code). The gap with vibrations is from one snapshot, so its difference from the gap at rest is noisy. A gap is at Γ. It passes over one filled level for every 20 anions, and up to as many empty ones that are spread over fewer than ten atoms. The optical permittivity is from r²SCAN in VASP.", "check_against_measurements": {"summary": "This method failed its check, against internal photoemission from one group on 12 channels and photoemission from seven groups on silicon. Between channels, a change in the insulator's conduction edge over the channel's valence edge was 0.68 eV off (root mean square), where 0.5 was allowed and predicting no change gives 0.70. A change of insulator was 0.69 eV off for electrons, against 0.64, and 0.87 for holes, against 0.92. Without silica, both were about twice as far off as predicting no change. Against internal photoemission, the conduction edges of insulators other than silica lay 0.5 eV too low on silicon, on average, and 0.5 eV too high on germanium. Barriers for holes were 0.7 eV too high on average, and Al₂O₃'s and HfO₂'s on silicon 0.9 to 2.3 eV too high. Nine of the alloy channels weren't compared, SiGe among them. The channel's gap, which the barrier for electrons subtracts, is unchecked, as are the density, the permittivity and the bonds.", "properties": {}}, "caveats": ["By our own rule, a cell is partly crystallised if its cations' strongest Bragg peak is over half a perfect crystal's. Glassy ones have 0.15 to 0.4 of it, and some lie between.", "The hybrid's gaps of these glasses can miss those of real films by about 2 eV either way. Silica's is 9.9 eV against a measured 8.9 (Afanas'ev and Stesmans, 2000)."], "quench_ps": 13.8, "partly_crystallised": false, "density_g_cm3": 5.758, "optical_permittivity_zz": 4.172, "gap_ev": {"r2scan": 3.357, "hse06": 4.306, "dielectric_dependent_pbe0": 4.962, "dielectric_dependent_pbe0_with_vibrations": 4.76}, "cations": {"La": {"anions_around": 6.294, "median_bond_angstrom": 2.461}, "Sc": {"anions_around": 5.25, "median_bond_angstrom": 2.054}}, "largest_force_left_ev_angstrom": 0.043, "structure_from_learned_potential": {"lattice_angstrom": [[11.839, 0.0, 0.0], [0.0, 11.839, 0.0], [0.0, 0.0, 11.839]], "sites_fractional": [["La", 0.8152, 0.8627, 0.3743], ["O", 0.6586, 0.3804, 0.0043], ["La", 0.13, 0.1103, 0.4115], ["La", 0.2378, 0.6018, 0.4863], ["O", 0.9548, 0.1174, 0.7761], ["La", 0.1441, 0.0962, 0.8467], ["La", 0.7731, 0.7566, 0.7542], ["O", 0.7146, 0.787, 0.5448], ["O", 0.6776, 0.7577, 0.2049], ["Sc", 0.9278, 0.2797, 0.8183], ["O", 0.2522, 0.6591, 0.2191], ["O", 0.1167, 0.9193, 0.7245], ["O", 0.4354, 0.6093, 0.0405], ["La", 0.5184, 0.4065, 0.4893], ["O", 0.3534, 0.3814, 0.8024], ["La", 0.7772, 0.0502, 0.8742], ["O", 0.1479, 0.1753, 0.0296], ["La", 0.4521, 0.1326, 0.3979], ["O", 0.7701, 0.2039, 0.1682], ["O", 0.1012, 0.028, 0.2288], ["O", 0.8796, 0.2064, 0.5131], ["La", 0.9708, 0.0156, 0.6185], ["O", 0.6858, 0.0126, 0.371], ["La", 0.5652, 0.2344, 0.1042], ["La", 0.7617, 0.5855, 0.2915], ["Sc", 0.7576, 0.2699, 0.6256], ["O", 0.6234, 0.068, 0.0072], ["La", 0.3901, 0.6003, 0.789], ["O", 0.2792, 0.2006, 0.3009], ["O", 0.4015, 0.1856, 0.9987], ["O", 0.1448, 0.1192, 0.6136], ["La", 0.2811, 0.0734, 0.14], ["O", 0.7947, 0.5802, 0.0988], ["O", 0.3466, 0.4533, 0.3936], ["La", 0.7019, 0.4466, 0.8242], ["O", 0.9422, 0.6933, 0.824], ["O", 0.4777, 0.906, 0.4939], ["O", 0.2931, 0.8868, 0.2203], ["Sc", 0.3494, 0.8575, 0.3769], ["La", 0.0919, 0.8139, 0.8832], ["O", 0.6186, 0.3808, 0.6585], ["O", 0.1255, 0.4918, 0.6204], ["La", 0.9559, 0.0863, 0.1087], ["O", 0.5753, 0.0448, 0.759], ["O", 0.982, 0.9446, 0.4273], ["La", 0.0972, 0.8368, 0.2846], ["O", 0.961, 0.9532, 0.9657], ["O", 0.9242, 0.7151, 0.2838], ["La", 0.6275, 0.9499, 0.1688], ["O", 0.0785, 0.7536, 0.0866], ["O", 0.8764, 0.39, 0.6669], ["O", 0.1046, 0.306, 0.8117], ["La", 0.0963, 0.5623, 0.1689], ["O", 0.4092, 0.5551, 0.5988], ["O", 0.2072, 0.7973, 0.4498], ["O", 0.4033, 0.7802, 0.6989], ["O", 0.8, 0.9459, 0.7028], ["La", 0.9759, 0.4065, 0.4871], ["O", 0.1112, 0.5, 0.3577], ["La", 0.0497, 0.5222, 0.8164], ["O", 0.8452, 0.407, 0.3258], ["O", 0.6301, 0.1816, 0.5399], ["O", 0.4937, 0.8481, 0.0383], ["O", 0.8806, 0.4345, 0.8913], ["La", 0.8433, 0.3762, 0.0775], ["La", 0.2957, 0.9415, 0.6334], ["O", 0.4067, 0.6986, 0.3879], ["La", 0.6124, 0.6842, 0.0166], ["La", 0.221, 0.3087, 0.6444], ["O", 0.7366, 0.8268, 0.934], ["La", 0.6384, 0.9865, 0.5821], ["O", 0.2569, 0.9402, 0.9589], ["La", 0.5283, 0.7082, 0.5359], ["La", 0.4888, 0.2304, 0.7372], ["O", 0.4001, 0.2557, 0.5663], ["O", 0.8416, 0.9369, 0.184], ["La", 0.8762, 0.7784, 0.0756], ["O", 0.897, 0.2155, 0.9724], ["O", 0.5927, 0.5577, 0.3879], ["O", 0.3341, 0.0922, 0.7629], ["O", 0.5627, 0.2864, 0.3167], ["O", 0.0884, 0.4647, 0.005], ["O", 0.4783, 0.0714, 0.215], ["La", 0.4173, 0.5606, 0.241], ["O", 0.2652, 0.4248, 0.1685], ["O", 0.747, 0.2326, 0.7863], ["O", 0.1312, 0.2986, 0.4559], ["La", 0.3078, 0.7674, 0.0597], ["La", 0.749, 0.2099, 0.3564], ["La", 0.4559, 0.9992, 0.9092], ["O", 0.2937, 0.014, 0.4439], ["Sc", 0.2288, 0.3629, 0.3231], ["O", 0.619, 0.6298, 0.8159], ["O", 0.2131, 0.6518, 0.864], ["La", 0.2457, 0.3442, 0.9817]]}, "structure_after_r2scan": {"lattice_angstrom": [[11.686, 0.145, 0.256], [0.145, 12.0, -0.123], [0.256, -0.123, 11.967]], "sites_fractional": [["La", 0.8034, 0.8597, 0.368], ["O", 0.657, 0.3852, 0.0141], ["La", 0.126, 0.113, 0.4197], ["La", 0.236, 0.6045, 0.4974], ["O", 0.9462, 0.1172, 0.7469], ["La", 0.1273, 0.0998, 0.8548], ["La", 0.7773, 0.7502, 0.7584], ["O", 0.7172, 0.7805, 0.5421], ["O", 0.6807, 0.7631, 0.2056], ["Sc", 0.9249, 0.2785, 0.8034], ["O", 0.2454, 0.6615, 0.2238], ["O", 0.1422, 0.9167, 0.7331], ["O", 0.4389, 0.613, 0.0544], ["La", 0.5195, 0.4034, 0.4857], ["O", 0.3586, 0.3842, 0.8078], ["La", 0.792, 0.0517, 0.8738], ["O", 0.1471, 0.1776, 0.0378], ["La", 0.4545, 0.1221, 0.3975], ["O", 0.7861, 0.2116, 0.1643], ["O", 0.0951, 0.0336, 0.2354], ["O", 0.8588, 0.2655, 0.4721], ["La", 0.9907, 0.9725, 0.6283], ["O", 0.6643, 0.0025, 0.3634], ["La", 0.572, 0.2373, 0.1066], ["La", 0.7649, 0.5892, 0.276], ["Sc", 0.755, 0.2707, 0.6195], ["O", 0.6259, 0.0711, 0.9993], ["La", 0.3936, 0.5955, 0.7845], ["O", 0.2786, 0.1995, 0.3095], ["O", 0.4031, 0.1958, 0.0093], ["O", 0.1421, 0.1113, 0.6118], ["La", 0.2794, 0.0771, 0.149], ["O", 0.7951, 0.5918, 0.0825], ["O", 0.347, 0.4478, 0.3976], ["La", 0.6919, 0.4364, 0.8307], ["O", 0.9554, 0.7012, 0.8207], ["O", 0.4762, 0.8994, 0.4982], ["O", 0.2939, 0.8881, 0.2303], ["Sc", 0.3406, 0.854, 0.3861], ["La", 0.1106, 0.8113, 0.8853], ["O", 0.6203, 0.3792, 0.6527], ["O", 0.1249, 0.4924, 0.6308], ["La", 0.9572, 0.0908, 0.1085], ["O", 0.5204, 0.0233, 0.732], ["O", 0.9581, 0.9565, 0.4352], ["La", 0.0927, 0.8417, 0.2848], ["O", 0.97, 0.9623, 0.9533], ["O", 0.9247, 0.7181, 0.2786], ["La", 0.624, 0.9465, 0.1571], ["O", 0.0824, 0.7621, 0.087], ["O", 0.879, 0.3795, 0.6675], ["O", 0.1, 0.3044, 0.8122], ["La", 0.0829, 0.558, 0.1859], ["O", 0.4125, 0.5495, 0.597], ["O", 0.1908, 0.798, 0.4494], ["O", 0.3954, 0.7698, 0.6923], ["O", 0.7992, 0.9358, 0.7078], ["La", 0.9722, 0.4215, 0.4877], ["O", 0.1192, 0.5062, 0.3738], ["La", 0.0522, 0.5211, 0.8261], ["O", 0.9059, 0.4526, 0.2615], ["O", 0.6449, 0.1656, 0.5432], ["O", 0.4941, 0.8518, 0.0356], ["O", 0.8759, 0.4331, 0.8823], ["La", 0.8613, 0.382, 0.0698], ["La", 0.3221, 0.9588, 0.6453], ["O", 0.4021, 0.6957, 0.3918], ["La", 0.616, 0.6825, 0.0163], ["La", 0.2153, 0.3003, 0.6456], ["O", 0.7407, 0.8249, 0.9352], ["La", 0.642, 0.9772, 0.5843], ["O", 0.2622, 0.9422, 0.9653], ["La", 0.5281, 0.7045, 0.5325], ["La", 0.4838, 0.2319, 0.7379], ["O", 0.403, 0.2478, 0.5676], ["O", 0.8428, 0.9424, 0.1809], ["La", 0.8812, 0.7812, 0.0706], ["O", 0.9098, 0.2063, 0.9556], ["O", 0.602, 0.5508, 0.3888], ["O", 0.3131, 0.124, 0.7799], ["O", 0.5708, 0.2738, 0.3208], ["O", 0.0711, 0.4579, 0.0188], ["O", 0.4783, 0.0733, 0.209], ["La", 0.4073, 0.5574, 0.2423], ["O", 0.2608, 0.4205, 0.1751], ["O", 0.7341, 0.2286, 0.7835], ["O", 0.1236, 0.3015, 0.4638], ["La", 0.3094, 0.7684, 0.0697], ["La", 0.7474, 0.1819, 0.3494], ["La", 0.4495, 0.0098, 0.9181], ["O", 0.2939, 0.0121, 0.4486], ["Sc", 0.2279, 0.3627, 0.331], ["O", 0.6226, 0.6266, 0.819], ["O", 0.2166, 0.6414, 0.8715], ["La", 0.2461, 0.3401, 0.9864]]}, "run_times": ["r²SCAN and HSE06 on the channel's crystal in our DFT code (8 atoms): 26 s on 16 vCPUs (Intel Xeon).", "melt, quench and vibrations of the glass with PET-MAD, 6 runs (95 atoms): 1,626 to 1,825 s each on 4 vCPUs (AMD EPYC).", "r²SCAN relaxation of the glass in our DFT code, 6 runs (95 atoms): 167 to 710 s each on 16 vCPUs (AMD EPYC, Intel Xeon).", "levels of the glass in our DFT code, once with HSE06 and twice with dielectric-dependent PBE0, 6 runs (95 atoms): 281 to 521 s each on 16 vCPUs (AMD EPYC).", "melt and quench of the insulator on the channel with PET-MAD, 10 runs (204 atoms): 516 to 939 s each on 16 vCPUs (AMD EPYC, Intel Xeon).", "r²SCAN relaxation of the stack in our DFT code, 10 runs (204 atoms): 164 to 266 s each on 16 vCPUs (AMD EPYC, Intel Xeon)."]}